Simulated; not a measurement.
{"formula": "TlGdW2O8", "space_group": "C2/c", "property": "Mössbauer parameters", "of": {"nucleus": "155Gd"}, "method": {"name": "r²SCAN", "program": "dft", "known_error": "In our tests its isomer shifts missed 17 measured ones by 0.02 mm/s on average, of a range of 0.7."}, "notes": ["The parameters are for atoms at rest. Velocities are for the γ ray of 86.5 keV. The coupling is eQVzz, for the ground level's tabulated quadrupole moment Q of +1270 mb (Stone, IAEA, INDC(NDS)-0833, 2021).", "The isomer shift is against a source in SmPd₃, from the density at the nucleus by a straight line that is fitted to the measured shifts of 17 sites. Thirteen of those sites are in closely related silicides, and none is in an oxide. In our tests on three metals, Vzz was 0.4 to 1.6 times the measured one.", "Spin–orbit coupling is left out, which can move the gradients at and beside Tl, Gd and W. In our tests it moved some heavy elements' by next to nothing, and Bi's in Bi₂Se₃ by over half.", "The gradients are those of the magnetic state, whose order, uneven filling of the orbitals or slight distortion can give a site a gradient or an asymmetry that the structure's symmetry forbids.", "The remaining notes are on the crystal's structure and ground state.", "In a wide-gap oxide of Ti, V, Nb, Ta, Mo or W, the gap in r²SCAN is typically 0 to 15% below the measured edge of absorption, by our tests.", "r²SCAN can choose the wrong magnetic order, or give one to a crystal that really has none."], "caution": "The crystal's structure or ground state is in some doubt; see the notes after the results.", "structure": {"cell": {"a": 10.746, "b": 10.557, "c": 7.571, "beta": 130.64}, "sites": [["Tl", "4e", 0, 0.2056, 0.25], ["Gd", "4e", 0, 0.7728, 0.25], ["W", "8f", 0.1951, 0.4991, 0.733], ["O", "8f", 0.0245, 0.3936, 0.9725], ["O", "8f", 0.1295, 0.0793, 0.6909], ["O", "8f", 0.1889, 0.4283, 0.4406], ["O", "8f", 0.2286, 0.1566, 0.1303]], "relaxed_in": "r²SCAN", "starting_structure": "a calculated one from the Materials Project"}, "values": {"sites": {"Gd": {"isomer_shift_mm_per_s": 0.57, "quadrupole_coupling_mm_per_s": 5.19, "Vzz_1e21_V_per_m2": 11.8, "asymmetry": 0.4, "Vzz_axis": "at 48° to its shortest bond (to O)"}}}, "ground_state": {"method": "r²SCAN", "program": "dft", "energy_above_hull_meV_per_atom": 0, "magnetic_order": "antiferromagnetic", "kind_of_order_is_decided_in_this_method": false}, "notes_on_the_results": {"notes": ["No hyperfine field is given, since in our tests at Eu and Gd its contact part was 3 to 8 times the whole measured field.", "The remaining notes are on the crystal's structure and ground state.", "The magnetic order is undecided, since the lowest states are too close to rank with confidence."]}, "run_times": {"this_property": ["r²SCAN single point with electric field gradients (24 atoms, 5×5×5 k-mesh, spin-polarised): 2.0 min on 16 vCPUs (Intel Xeon)."]}}